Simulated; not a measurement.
{"formula": "CoCr2Se4", "space_group": "C2/m", "property": "band gap and magnetic moments under pressure", "method": {"name": "r²SCAN, from cells of slightly less and more volume with the shape and atoms relaxed, at 0 K", "program": "dft", "known_error": "In our tests of r²SCAN on nine mostly stiff crystals without moments, the gap's dE/d ln V was on average 1.0 eV from the measured one and its dE/dP 7 meV per GPa, though a soft crystal's error per GPa can be many times that, and those tests say nothing of a magnet's slopes."}, "notes": ["The remaining notes are on the crystal's structure and ground state.", "A real form can lie above another if it is made at high pressure or temperature. DFT can also misrank two forms, as r²SCAN puts rutile above anatase, and hcp Co above bcc.", "r²SCAN's large moments can open a gap in a chalcogenide or pnictide of Fe, Co or Ni that is really a metal, as FeSe is, though a real gap may also be over twice as wide.", "r²SCAN can choose the wrong magnetic order, or give one to a crystal that really has none."], "caution": "The crystal's structure or ground state is in some doubt; see the notes after the results.", "values": {"gap_slope_with_pressure_meV_per_GPa": -38.0, "gap_slope_with_log_volume_eV": 2.53, "least_direct_gap_slope_with_log_volume_eV": 2.2, "log_moment_slope_with_log_volume": 0.41, "hydrostatic_bulk_modulus_GPa": 66.7}, "structure": {"cell": {"a": 13.138, "b": 3.648, "c": 6.287, "beta": 118.1}, "sites": [["Co", "2a", 0, 0, 0], ["Cr", "4i", 0.2563, 0, 0.2748], ["Se", "4i", 0.1212, 0, 0.4528], ["Se", "4i", 0.3663, 0, 0.0283]], "relaxed_in": "r²SCAN", "starting_structure": "a calculated one from the Materials Project"}, "ground_state": {"method": "r²SCAN", "program": "dft", "energy_above_hull_meV_per_atom": 35, "band_gap_eV": 0.43, "magnetic_order": "antiferromagnetic"}, "notes_on_the_results": {"notes": ["With 2% less and more volume (steps of 0.02 in ln V), and the shape and atoms relaxed, in the same magnetic order, the pressure changes by +1.40 and −1.27 GPa, which is a bulk modulus of 66.7 GPa. Each 1% of volume changes a by 0.44%, b by 0.29% and c by 0.32%, and the angles too.", "The r²SCAN gap changes by −52 meV when squeezed and by +49 meV when stretched, so dE/d ln V is 2.53 eV and dE/dP is −38.0 meV per GPa.", "The least direct gap changes by −46 meV when squeezed and by +42 meV when stretched, so its dE/d ln V is 2.20 eV and its dE/dP is −32.9 meV per GPa.", "The integral of the spin density's size, which is 1.34 μB per atom, changes by −0.85% when squeezed and by +0.81% when stretched, so d ln m/d ln V is 0.41.", "The remaining notes are on the crystal's structure and ground state.", "The crystal lies 35 meV per atom above another structure of this formula, one from our own calculations in space group Fd-3m."]}, "run_times": {"this_property": ["r²SCAN relaxation in a fixed cell, 7 runs (14 atoms, 180 k-points, spin-polarised): from 18 s (1 step) to 34 s (4 steps) on 16 vCPUs (AMD EPYC), summing to 3.1 min.", "r²SCAN single point with band energies, 3 runs (14 atoms, 180 k-points, bands at 51 k-points, spin-polarised): 17 to 19 s each on 16 vCPUs (AMD EPYC), summing to 54 s.", "Together these used 65 vCPU-minutes."]}}